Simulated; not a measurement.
{"formula": "V2Mn3Al", "space_group": "P4/mmm", "property": "magnetic ground state among collinear orders", "method": {"name": "r²SCAN", "program": "dft", "known_error": "On metals of V to Ni other than oxides and halides in our tests, it told rightly whether a magnet has a net moment or is an antiferromagnet in 82 of 96, made strong magnets' net moments 14% too large on average, and gave moments to 13 of 22 that have no magnetic order. Its competing phases and elements may have used any of our builds. Put on one zero, their energies agreed within 0.13 meV per atom in nine of ten, but about one magnetic run in fifty ended in another state."}, "notes": ["The moments are spins alone, and a site's is that within a sphere whose radius is about 0.4 of its atom's shortest bond.", "A label such as Mn1 counts that element's sites, in the structure's order.", "The polarisation is averaged over about 0.1 eV.", "Moments that are too large can reverse the polarisation's sign, as they do in iron.", "In our tests r²SCAN made most magnetic metals' net moments too large, a few by over half. A weak moment can be several times too large, and even a large one may not be real.", "r²SCAN's large moments on V or Mn made several metals' volumes over 5% too large in our tests."], "caution": "Some of these results are doubtful; see the notes after them.", "values": {"magnetic_order": "ferrimagnetic", "kind_of_order_is_decided_in_this_method": true, "net_moment_μB_per_formula_unit": 4.35, "magnetisation_T": 0.61, "site_moments_μB": {"V": -2.04, "Mn1": 3.14, "Mn2": 3.12, "Al": -0.13}, "spin_polarisation_at_fermi_level_percent": 29, "list_of_orders": [{"order": "the ground state's order (spins opposed in all of the Mn2–V pairs at 2.57 Å, all of the Mn1–V pairs at 2.64 Å, none of the Mn1–Mn2 pairs at 2.91 Å, none of the Mn1–Mn1 pairs at 3.05 Å and none of the Mn2–Mn2 pairs at 3.07 Å)", "energy_meV_per_magnetic_atom": 0}, {"order": "spins opposed in all of the Mn2–V pairs at 2.57 Å, all of the Mn1–V pairs at 2.64 Å, none of the Mn1–Mn2 pairs at 2.91 Å, none of the Mn1–Mn1 pairs at 3.05 Å and all of the Mn2–Mn2 pairs at 3.07 Å", "energy_meV_per_magnetic_atom": 24}, {"order": "spins opposed in all of the Mn2–V pairs at 2.57 Å, all of the Mn1–V pairs at 2.64 Å, half of the Mn1–Mn2 pairs at 2.91 Å, none of the Mn1–Mn1 pairs at 3.05 Å and all of the Mn2–Mn2 pairs at 3.07 Å (1.9 μB on only half of the V)", "energy_meV_per_magnetic_atom": 191}]}, "structure": {"cell": {"a": 3.053, "c": 8.887}, "sites": [["V", "2g", 0, 0, 0.1712], ["Mn", "1c", 0.5, 0.5, 0], ["Mn", "2h", 0.5, 0.5, 0.3272], ["Al", "1b", 0, 0, 0.5]], "relaxed_in": "r²SCAN", "starting_structure": "a calculated one from the Alexandria database"}, "ground_state": {"method": "r²SCAN", "program": "dft", "energy_above_hull_meV_per_atom": 28}, "notes_on_the_results": {"notes": ["By their coarse meshes of k-points, the list's energies can be several meV off.", "Another structure of this formula, one from Alexandria in space group Cmmm, lies 25 meV per atom below the crystal.", "Spins are opposed in all of the Mn2–V pairs at 2.57 Å and in all of the Mn1–V pairs at 2.64 Å.", "This is the lowest state found from 29 collinear starts. The list's distances and energies, per V or Mn atom, are from rougher runs with fewer k-points, on the structure relaxed from parallel spins. Some spins of a parallel start turned over by themselves, so there is no relaxed parallel state to compare with. The list leaves out further states, from +191 up."]}}